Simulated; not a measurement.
{"film": "amorphous Ga₂O₃", "defect": "an oxygen vacancy", "method": "Plane-wave PAW DFT in VASP 6.6.1, with the potentials In_d, Ga_d_GW, Zn, O and H, at 450 eV, in a periodic amorphous cell of about 72 metal atoms, made self-consistent at the one k-point (¼, ¼, ¼). Each run begins with a rough one in PBEsol, which in a charged cell gives a BRMIX warning, as it starts from neutral atoms. Every run is a single point at a structure that r²SCAN relaxed in our DFT code, in a cell that a learned potential had quenched. A defect's structure is a minimum from a search about one site. It needn't be the lowest there, nor its charge the stable one. The cell has one defect for about 100 O, and a uniform background cancels any charge. Its O are matched to the perfect film's by the least movement, which also names any vacant site, and a distance from the defect is from the nearest of that site and its H. r²SCAN and LAK are meta-GGAs, and HSE06 is a screened hybrid. A quadrupole coupling, as NMR sees it, is C_Q = eQV_zz/h, where V_zz is the largest principal value in size of the electric field gradient at the nucleus, with the atoms at rest and no spin. η is that tensor's asymmetry, from 0 to 1, and near 1 the sign of C_Q means little. Q is 2.85783 for ²H, −25.58 for ¹⁷O, 772 for ¹¹⁵In, 107 for ⁷¹Ga and 122 for ⁶⁷Zn, in mb (Pyykkö, Mol. Phys. 116, 1328, 2018), the last good to 8%. The cores are frozen, so their polarisation is left out. The atoms described are any H, any hydroxyl's O, the nearest metal to any H on metal and, where electrons are trapped, the nearby metal or pair of metals whose spheres gain most s electrons in r²SCAN. Beside an H, those must also match the metals that hold the electrons in our DFT code. If that leaves no O or no metal, the most changed one is added, which is that within 4 Å whose 1s level the defect moves most, up or down. In, Ga and Zn count as bonded to O within 2.65, 2.35 and 2.5 Å, and to H within 2.45, 2.2 and 2.25, and H to O within 1.3.", "film's_making": "The film is modelled by 8 cubic, periodic and stoichiometric cells of 180 atoms, with no surface and no hydrogen of their own. A learned potential cooled each from a melt, at 10 K/ps from 1,900 to 700 K, at no pressure. r²SCAN relaxed the cells to zero pressure, though a cube keeps a shear stress of about 1 GPa, and aged them: it put a vacancy (neutral, and +2) or a proton at each O, or a hydride beside each metal atom, relaxed, undid that and relaxed again, and kept any form that was over 0.04 eV lower with no O–O or metal–metal bond. A wider search can still find lower ones. A sputtered or ALD film isn't made so, and its structure may differ.", "known_errors": "Against PySCF's r²SCAN with all electrons in 11 small molecules, the gradients at In, Ga and Zn were on average 10 to 12% too small with the usual potentials, and 2 to 4% with semicore ones, which free the next s and p shells. With either they were about 4% too small at O, and 3% too large at H. In four cells of amorphous InGaZnO₄, semicore potentials raised In's by 10%, Ga's by 9% and Zn's by 4%. No value here is corrected for that. In five defects' cells with the usual potentials, a cutoff of 600 eV or four k-points moved an element's in r²SCAN by under 1% on average. No larger cell was tried, and no second code has repeated a film.", "lab_check": "Against seven measured couplings of Zn, Ga and O in crystalline oxides and hydroxides, r²SCAN's median miss was 20%, which misses our bar of 15%, LAK's 20% and HSE06's 18%. r²SCAN's were 20 to 26% too small at three Ga, 43% at the one Zn, and up to 17% too large at three O. With semicore potentials, which we tried afterwards, its median miss was 18%. We found none at In or H, or in a film.", "series": "Quadrupole couplings: oxygen vacancies in amorphous Ga₂O₃", "cell": {"name": "cell 4, site 179, from a later search", "atoms_with_no_defect": "Ga72 O108", "side_Å": 12.82, "film's_density_g/cm³": 5.26}, "charge": "0", "metals_about_the_vacant_site_in_the_perfect_film": "Ga3", "atoms_within_4_Å_of_the_defect_or_described_below,_by_their_numbers_in_this_cell,_xyz_in_Å": "the vacant site: 0.00 0.00 0.00; Ga 8: 0.57 0.32 1.03; Ga 66: -1.85 0.17 0.35; O 75: 1.68 -0.94 0.03; Ga 47: 1.58 -0.45 -1.84; O 167: 1.08 1.37 -1.89; O 174: 1.80 1.76 0.96; O 127: -0.06 -2.35 1.73; O 120: -2.58 -1.40 -0.38; O 122: 0.49 0.02 2.92; O 103: 0.71 -1.92 -2.59; Ga 34: 1.77 -2.79 0.54; O 166: -1.78 1.39 -2.52; Ga 22: 1.84 2.75 -0.89; O 171: -2.63 0.77 2.12; O 123: -3.22 1.44 -0.25; O 89: -1.66 3.30 0.38; O 72: 0.48 -3.75 -0.38; Ga 69: 0.01 -1.70 3.46; Ga 6: -2.28 2.83 -1.40; Ga 48: -0.17 2.24 -3.30; Ga 43: -1.39 -3.54 1.22", "about_this_form": ["A wider search in r²SCAN has since found a lower form at this site and charge.", "The film doesn't go back once this defect is undone, so its changes include a lasting rearrangement."], "nuclei": [{"nucleus": "¹⁷O of atom 123", "is": "the most changed O within 4 Å", "neighbours_(and_how_many_O_each_metal_has)": "Ga at 1.92 Å (5 O), Ga at 1.96 Å (3 O), Ga at 2.03 Å (5 O), Ga at 2.10 Å (5 O)", "from_the_defect_Å": 3.53, "in_the_perfect_film": "Ga at 1.82 Å (4 O), Ga at 1.98 Å (5 O), Ga at 2.00 Å (5 O)", "moved_from_there_Å": 0.17, "in_the_perfect_film_in_r²SCAN": {"C_Q_MHz": 3.87, "η": 0.85}, "C_Q_MHz": {"r²SCAN": -3.9, "LAK": -3.76, "HSE06": -3.98}, "η": {"r²SCAN": 0.89, "LAK": 0.87, "HSE06": 0.88}}, {"nucleus": "⁷¹Ga of atom 66", "is": "a metal with a share of the trapped electrons", "neighbours": "O at 1.88, 1.96 and 2.02 Å; nearest metal Ga at 2.51 Å", "from_the_defect_Å": 1.89, "in_the_perfect_film": "O at 1.84, 1.84, 1.89 and 1.90 Å; nearest metal Ga at 3.17 Å", "moved_from_there_Å": 0.79, "s_electrons_gained_in_r²SCAN": 0.14, "in_the_perfect_film_in_r²SCAN": {"C_Q_MHz": 12.4, "η": 0.51}, "C_Q_MHz": {"r²SCAN": 30.0, "LAK": -31.0, "HSE06": 30.9}, "η": {"r²SCAN": 0.97, "LAK": 0.99, "HSE06": 0.98}}, {"nucleus": "⁷¹Ga of atom 8", "is": "a metal with a share of the trapped electrons", "neighbours": "O at 1.90, 1.92 and 1.95 Å; nearest metal Ga at 2.51 Å", "from_the_defect_Å": 1.22, "in_the_perfect_film": "O at 1.87, 1.89, 1.92, 1.99 and 2.17 Å; nearest metal Ga at 2.90 Å", "moved_from_there_Å": 0.96, "s_electrons_gained_in_r²SCAN": 0.11, "in_the_perfect_film_in_r²SCAN": {"C_Q_MHz": -19.6, "η": 0.61}, "C_Q_MHz": {"r²SCAN": -19.5, "LAK": -20.8, "HSE06": -20.2}, "η": {"r²SCAN": 0.71, "LAK": 0.65, "HSE06": 0.68}}], "other_atoms_within_4_Å": {"columns": "the atom (and its neighbours), its distance from the defect in Å, C_Q in MHz in the perfect film in r²SCAN, the same here in r²SCAN, LAK and HSE06, and η here in r²SCAN", "rows": ["O 75 (Ga3, was Ga4) 1.92 3.70 5.36 5.08 5.54 0.47", "Ga 47 (4 O) 2.46 -17.7 -15.6 -15.7 -16.2 0.51", "O 167 (Ga3) 2.57 5.46 -5.99 -5.76 -6.13 0.88", "O 174 (Ga4, was Ga3) 2.70 5.55 -3.03 -2.92 -3.07 0.85", "O 127 (Ga3) 2.92 6.71 5.39 5.16 5.52 0.65", "O 120 (Ga3) 2.96 6.59 5.30 4.99 5.47 0.26", "O 122 (Ga3) 2.96 5.25 5.40 5.05 5.62 0.50", "O 103 (Ga3) 3.30 5.84 5.48 5.17 5.63 0.71", "Ga 34 (5 O, was 4 O) 3.35 -19.6 8.4 8.7 8.6 0.39", "O 166 (Ga3) 3.39 -5.81 -5.79 -5.46 -5.94 0.53", "Ga 22 (5 O, was 4 O) 3.42 -32.9 -25.2 -25.3 -26.1 0.63", "O 171 (Ga3) 3.46 6.52 6.22 5.87 6.40 0.35", "O 89 (Ga3) 3.72 3.76 3.26 3.05 3.40 0.07", "O 72 (Ga3) 3.80 3.87 3.54 3.37 3.67 0.71", "Ga 69 (4 O, was 5 O) 3.86 -24.3 -26.6 -26.7 -27.7 0.22", "Ga 6 (5 O) 3.89 -11.1 -9.2 -9.3 -9.6 0.60", "Ga 48 (6 O) 3.99 -13.0 -18.5 -18.7 -19.1 0.86", "Ga 43 (4 O) 4.00 -12.4 -19.3 -19.6 -20.1 0.13"]}, "run_times": ["r²SCAN ground state, with core levels and field gradients, in VASP, 2 runs (179 to 180 atoms): 483 to 723 s each on 16 vCPUs (AMD EPYC, Intel Xeon).", "LAK ground state, with core levels and field gradients, in VASP (179 atoms): 747 s on 16 vCPUs (Intel Xeon).", "HSE06 ground state, with core levels and field gradients, in VASP (179 atoms): 4,127 s on 16 vCPUs (AMD EPYC)."]}